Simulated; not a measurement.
{"formula": "UTe4Br5", "space_group": "P-1", "property": "surface energy and band edges", "of": {"face": "(0 1 0)", "termination": "Br, with Br at 0.43 Å, Br at 1.04 Å and Br at 1.26 Å beneath it as cut"}, "method": {"name": "r²SCAN+rVV10 on a slab", "program": "dft", "known_error": "Magnets with a gap are untested, and on ten faces of other crystals ionisation energies were on average 0.8 eV too low in r²SCAN and 0.4 eV off in HSE06, and up to 1.7 and 1.1 too low."}, "notes": ["The slab was started in the crystal's magnetic order, and no other was tried at the face.", "Its f electrons can settle in other orbitals than the crystal's, which isn't checked directly. In our tests that moved a metal's surface energy by about 0.1 J/m², and made an oxide's far too high.", "Layers, chains or molecules can stay where the learned potential left them, with forces under the limit, so the outer atoms' moves are unsure.", "The moments are sizes, for each element's outermost atoms, however deep those lie. Each is within a sphere whose radius is about 0.4 of its atom's shortest bond, so a change in that bond at the face changes the value by that alone.", "The cut breaks only long contacts, 1.7 Te–Br (3.29 Å) per nm², for the two new faces together.", "The slab's atoms weren't shaken in DFT, so any distortion that orders the orbitals at the face may have been missed. In our tests with a U on six faces whose ions have a choice of orbitals, shaking lowered two surface energies, by 12 and 23%.", "The slab is bare and stoichiometric. A learned potential (PET-OMat) chose its cut and starting positions, from which r²SCAN+rVV10 relaxed it, with its middle held. A reconstruction may have been missed.", "The remaining notes are on the crystal's structure and ground state.", "A partly filled 5f shell has several states in r²SCAN, and a calculation can end in one that is up to 0.1 eV per atom above the lowest, with another gap and another ranking of the magnetic orders.", "The ground state's moments on uranium are the spins alone, without the orbital moments that spin–orbit coupling brings. The real moments on uranium, and their order, may be quite different, or they may vanish.", "r²SCAN puts the filled 5f levels of uranium too high and the empty ones too low, so the real gap may be much wider than r²SCAN's, as it was by 1.5 to 2 eV in our tests of three dioxides.", "With spin–orbit coupling a gap in r²SCAN+rVV10 is usually too narrow, so it needn't be nearer the real one than the gap without.", "r²SCAN+rVV10 can choose the wrong magnetic order, or give one to a crystal that really has none."], "caution": "The crystal's structure or ground state is in some doubt; see the notes after the results.", "structure": {"cell": {"a": 9.045, "b": 12.022, "c": 13.679, "alpha": 81.3, "beta": 75.89, "gamma": 78.96}, "sites": [["U", "2i", 0.0787, 0.283, 0.2608], ["U", "2i", 0.3748, 0.8057, 0.8042], ["Te", "2i", 0.0037, 0.7907, 0.1358], ["Te", "2i", 0.0023, 0.8511, 0.3132], ["Te", "2i", 0.2308, 0.3549, 0.7993], ["Te", "2i", 0.2283, 0.6746, 0.3857], ["Te", "2i", 0.3421, 0.3222, 0.5903], ["Te", "2i", 0.3815, 0.6057, 0.1967], ["Te", "2i", 0.4099, 0.8349, 0.3922], ["Te", "2i", 0.4626, 0.217, 0.8801], ["Br", "2i", -0.0052, 0.4875, 0.3602], ["Br", "2i", 0.0333, 0.8588, 0.8503], ["Br", "2i", 0.0394, 0.1332, 0.4322], ["Br", "2i", 0.1275, 0.4205, 0.0852], ["Br", "2i", 0.2633, 0.6693, 0.6846], ["Br", "2i", 0.291, 0.937, 0.9702], ["Br", "2i", 0.3408, 0.1144, 0.182], ["Br", "2i", 0.3595, 0.9739, 0.6453], ["Br", "2i", 0.3563, 0.3222, 0.3249], ["Br", "2i", 0.3764, 0.617, 0.9381]], "relaxed_in": "r²SCAN+rVV10", "starting_structure": "a measured one from the Crystallography Open Database", "slab": {"atoms": 80, "thickness_A": 23.5, "surface_cell": {"a": 9.04, "b": 13.68, "gamma": 104.1}}}, "values": {"surface_energy_J_per_m2": 0.14, "ionisation_energy_eV": 5.99, "electron_affinity_eV": 5.05, "gap_at_face_eV": 0.94, "tensile_surface_stress_averaged_over_directions_N_per_m": 0.2, "outer_atoms_move_out_from_slab_middle_A": {"Br": 0.12}, "moment_within_spheres_of_topmost_atoms_μB": {"U": 1.94}, "their_moment_within_spheres_in_the_crystal_μB": {"U": 1.94}}, "ground_state": {"method": "r²SCAN+rVV10", "program": "dft", "energy_above_hull_meV_per_atom": 0, "magnetic_order": "antiferromagnetic", "kind_of_order_is_decided_in_this_method": false}, "notes_on_the_results": {"notes": ["A calculation of the band edges in HSE06 failed.", "The values leave out spin–orbit coupling, which takes the crystal's gap from 0.94 to 0.83 eV, and can move both band edges.", "Another cut of this face gives 0.19 J/m².", "The remaining notes are on the crystal's structure and ground state.", "The magnetic order is undecided, since the lowest states are too close to rank with confidence.", "The gap depends on the order: in r²SCAN+rVV10 and on the same k-points, another state, with a net moment of 2.0 μB per formula unit, has a gap that is 0.05 eV narrower.", "The ground state's band edges weren't searched for again with spin–orbit coupling, so its gap with that may be too wide."]}, "run_times": {"this_property": ["The learned potential PET-OMat, first guess at the structure, which DFT may not use (40 atoms): 14 s on 4 vCPUs (AMD EPYC).", "The learned potential PET-OMat, screening and relaxations of candidate slabs, 3 runs (at most 96 atoms): from 59 s (1 face) to 7.3 min (12 faces) on 16 vCPUs (AMD EPYC), summing to 10 min.", "r²SCAN+rVV10 relaxation in a fixed cell, 10 runs (6 k-points, spin-polarised, cell with vacuum): from 7.1 min (40 atoms, 11 steps) to 54 min (80 atoms, 13 steps) on 16 vCPUs (Intel Xeon), summing to 3.5 h.", "r²SCAN+rVV10 relaxation in a fixed cell, 2 runs (120 atoms, 6 k-points, spin-polarised, cell with vacuum): 31 min (9 steps) and 34 min (11 steps) on 32 vCPUs (Intel Xeon).", "r²SCAN+rVV10 single point, 19 runs (spin-polarised): from 89 s (40 atoms, 4 k-points, cell with vacuum) to 25 min (80 atoms, 12 k-points, cell with vacuum) on 16 vCPUs, summing to 2.4 h.", "r²SCAN+rVV10 single point, 2 runs (120 atoms, 8 k-points, spin-polarised, cell with vacuum): 13 to 15 min each on 32 vCPUs (Intel Xeon).", "r²SCAN+rVV10 single point with band energies, 6 runs (spin-polarised): from 2.2 min (40 atoms, 8 k-points, bands at 1 k-point) to 21 min (80 atoms, 12 k-points, bands at 14 k-points, cell with vacuum) on 16 vCPUs (Intel Xeon), summing to 85 min.", "r²SCAN+rVV10 single point with band energies, 2 runs (120 atoms, 8 k-points, bands at 14 k-points, spin-polarised, cell with vacuum): 25 to 30 min each on 32 vCPUs (Intel Xeon).", "HSE06 single point with band energies, 2 runs (40 atoms, 4 k-points, bands at 1 k-point, spin-polarised): 1.8 to 2.6 h each on 32 vCPUs (Intel Xeon).", "PBEsol+U single point, 2 runs (40 atoms, 4 k-points, spin-polarised): 38 s to 13 min each on 16 vCPUs (AMD EPYC).", "PBEsol+U search for the lowest filling of the orbitals (40 atoms, 4 k-points, spin-polarised, light settings): 17 min on 16 vCPUs (Intel Xeon).", "HSE06 single point, unfinished, 4 runs (40 atoms, 4 k-points, spin-polarised, cell with vacuum): 5.0 h each on 32 vCPUs (Intel Xeon), summing to 20 h.", "HSE06 single point, with its SCF unconverged, 2 runs (80 atoms, 2 k-points, spin-polarised, cell with vacuum): 34 to 50 min each on 32 vCPUs (Intel Xeon).", "HSE06 single point, out of memory, 2 runs (80 atoms, 2 k-points, spin-polarised, cell with vacuum): 8 to 12 s each on 16 vCPUs (Intel Xeon).", "Together these used 1032 vCPU-hours.", "These runs were for 6 cuts of its faces together."]}}